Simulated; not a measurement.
{"formula": "NbPdB", "space_group": "Cmcm", "property": "Bader charges", "method": {"name": "r²SCAN, with Bader's analysis of the density", "program": "our DFT code", "known_error": "In our tests on over 100 crystals, our DFT code's and VASP's mean charges of an element differed by 0.01 e in the median, and by about 0.3 e at most, in perchlorates, where our DFT code's match a calculation with all the electrons."}, "notes": ["A Bader charge is not an oxidation state: in a salt it's usually smaller, and in an alloy it also counts how the atoms share the space.", "Our own script averages the atoms' charges, and gives any maximum of the density on a bond between two like atoms of a non-metal or metalloid to those atoms.", "Electrons between the atoms, as in an electride, count as an atom's unless the density has a maximum there."], "structure": {"cell": {"a": 3.387, "b": 14.231, "c": 3.107}, "sites": [["Nb", "4c", 0, 0.0903, 0.25], ["Pd", "4c", 0, 0.3025, 0.25], ["B", "4c", 0, 0.4696, 0.25]], "relaxed_in": "r²SCAN", "starting_structure": "a calculated one, made by putting other elements into a structure from the Materials Project or the Crystallography Open Database and relaxing it with the learned potential PET-OMat"}, "values": {"mean_charges_e": {"Nb": 1.45, "Pd": -0.6, "B": -0.85}, "mean_basin_volumes_Å3": {"Nb": 12.1, "Pd": 16.5, "B": 8.8}}, "ground_state": {"method": "r²SCAN", "program": "our DFT code", "energy_above_hull_meV_per_atom": 0, "magnetic_order": "none"}, "run_times": {"this_property": ["Our DFT code, r²SCAN single point with Bader charges (6 atoms, 1,200 k-points): 21 s on 4 vCPUs (AMD EPYC)."]}}